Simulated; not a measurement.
{"formula": "Y2Sc", "space_group": "I4/mmm", "property": "plasma frequency and Fermi velocity", "method": {"name": "r²SCAN", "program": "The DFT code and BoltzTraP2 26.3.1", "known_error": "In our tests on 28 metals, its plasma frequencies missed the measured ones by 13% in the median and were mostly too high, most of all in the magnets Fe and FeSn, at 1.7 and 2.6 times the measured."}, "notes": ["BoltzTraP2 interpolated the bands from 525 irreducible k-points. The sums over the Fermi surface are at 300 K, without spin–orbit coupling. The plasma frequency is Drude's, unscreened. All electrons are taken to have one mean free path λ, which isn't calculated. Correlations that make electrons heavier are left out.", "These are the figures of the magnetic order that is given, and can change much with that order.", "The remaining notes are on the crystal's structure and ground state.", "r²SCAN can give a metal moments that are too large, or that the real one lacks, and can choose the wrong order."], "values": {"plasma_frequency_eV": 2.68, "rms_fermi_velocity_1e5_m_per_s": 2.83, "resistivity_times_mean_free_path_1e-16_ohm_m2": 20.8, "lowest_plasma_frequency_eV": 1.55, "highest_plasma_frequency_eV": 3.1, "resistivity_times_mean_free_path_along_best_axis_1e-16_ohm_m2": 15.9, "resistivity_times_mean_free_path_along_worst_axis_1e-16_ohm_m2": 54.6, "spin_polarisation_of_current_percent": 39}, "structure": {"cell": {"a": 3.634, "c": 13.971}, "sites": [["Y", "4e", 0, 0, 0.3365], ["Sc", "2a", 0, 0, 0]], "relaxed_in": "r²SCAN", "starting_structure": "a calculated one from the Alexandria database"}, "ground_state": {"method": "r²SCAN", "program": "dft", "energy_above_hull_meV_per_atom": 74, "magnetic_order": "ferromagnetic"}, "notes_on_the_results": {"notes": ["The plasma frequency is 3.10 eV in the ab plane and 1.55 along c, with a root mean square of 2.68.", "The resistivity times λ is 15.9 × 10⁻¹⁶ Ω m² in the ab plane and 54.6 along c, with a harmonic mean of 20.8.", "The mean plasma frequency is 2.23 eV for the majority spin and 1.49 eV for the minority spin, which add in squares. In these sums the two spins have 0.71 and 0.35 states per eV and atom, with root-mean-square velocities of 2.88 and 2.71 × 10⁵ m/s. With one relaxation time, the current's spin polarisation is 39%, in favour of the majority spin.", "The remaining notes are on the crystal's structure and ground state.", "Another structure of this formula, one from Alexandria in space group C2/m, lies 41 meV per atom below the crystal."]}, "run_times": {"this_property": ["r²SCAN single point with band energies (3 atoms, 2,352 k-points, bands at 87 k-points, spin-polarised): 46 s on 4 vCPUs (Intel Xeon).", "r²SCAN single point with band energies, 4 runs (3 atoms, 2,352 k-points, spin-polarised): from 10 s (bands at 525 k-points) to 26 s (bands at 320 k-points) on 16 vCPUs, summing to 63 s.", "BoltzTraP2, band interpolation and Boltzmann transport, 3 runs (3 atoms, 9 bands): from 5 s (87 irreducible k-points) to 6 s (525 irreducible k-points) on 4 vCPUs (AMD EPYC), summing to 17 s.", "Together these used 21 vCPU-minutes."]}}